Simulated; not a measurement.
{"formula": "La2Pd6Si3", "space_group": "P-62m", "property": "optical response and colour of a metal", "method": {"name": "r²SCAN", "program": "dft", "known_error": "In our tests on 21 metals, its reflectance near 633 nm missed the measured one by 4 percentage points in the median, but by 19 to 28 in copper, TiN and AuAl₂, and in an earlier test by 38 in VN."}, "notes": ["The spectrum is that of independent particles, without local fields or spin–orbit coupling. The free electrons' damping isn't calculated, but taken as 0.1 eV. The transitions between bands are smeared by 0.1 eV, and their lifetimes, which would smooth peaks and dips, are left out.", "A reflectance is a flat surface's at normal incidence, and the colour is that of its mirror reflection in daylight. They and ε are means over polarisations. The film is free-standing and has that mean ε, and the sunlight is AM1.5G. The sphere is far smaller than the wavelength, and a value for a range is a mean over photon energy. The dip is the lowest clear local minimum from 390 to 750 nm, and its place is only rough.", "r²SCAN misplaces the f levels of La, so the transitions from or to them are unreliable.", "The lowest plasmon is taken as the first energy at which ε₁ rises through zero with an ε₂ under 2, or under 5 if that zero is sharp. The strongest peak of energy loss can lie far higher. Over 8 eV ε₁ often grazes zero, so the plasmon can be many eV wide, and another zero could have counted. Its energy hasn't been tested against measurement."], "structure": {"cell": {"a": 7.373, "c": 4.371}, "sites": [["La", "2c", "1/3", "2/3", 0], ["Pd", "3f", 0.2112, 0, 0], ["Pd", "3g", 0.6897, 0, 0.5], ["Si", "3g", 0.357, 0, 0.5]], "relaxed_in": "r²SCAN", "starting_structure": "a calculated one from the Alexandria database"}, "values": {"unscreened_plasma_energy_of_free_electrons_eV": 3.13, "least_unscreened_plasma_energy_over_polarisations_eV": 3.07, "polarisation_of_plasmon_and_onset": "none, as they are those of the mean ε", "lowest_plasmon_eV": 13.35, "interband_onset_eV": null, "reflectance_percent": {"450 nm": 54, "550 nm": 51, "633 nm": 53, "650 nm": 54}, "permittivity_at_633_nm": {"ε1": -0.55, "ε2": 18}, "dip_in_reflectance": {"wavelength_nm": 580, "reflectance_percent": 51}, "interband_ε2": {"0.5 eV": 52, "0.75 eV": 42, "1 eV": 33, "1.25 eV": 27, "1.5 eV": 24, "2 eV": 18, "3 eV": 12, "5 eV": 7.0}, "plasmonic_quality_−ε1/ε2_at_633_nm": 0.03, "colour_CIELAB": {"L*": 77, "a*": 0, "b*": -2, "C*": 2}, "sunlight_absorbed_by_an_opaque_piece_percent": 44, "daylight_through_a_10_nm_film_percent": 24, "width_of_hyperbolic_range_eV": 0.0, "absorption_of_a_small_sphere_in_water_um2_per_um3": {"400 to 700 nm": 16, "700 to 1350 nm": 5.1}, "mean_interband_ε2_from_800_to_2500_nm": 34}, "ground_state": {"method": "r²SCAN", "program": "dft", "energy_above_hull_meV_per_atom": 57, "magnetic_order": "none"}, "notes_on_the_results": {"notes": ["The free electrons' plasma energy is 3.13 eV (3.1 across c and 3.2 along c). The mean ε₁ first rises through zero at 0.69 eV, but with an ε₂ of 46 that is too damped to count as a plasmon. The lowest zero that is sharp, or has little loss, is the plasmon at 13.35 eV.", "The mean ε₂ of the transitions between bands is already over 1 at 0.3 eV, the lowest energy that is looked at, so no onset is given. A clear window, in which it stays under 1 just above the plasmon, is looked for only where the plasmon lies under 5 eV.", "At 633 nm, by axis, ε is −1.7 + 17i across c and 1.8 + 21i along c.", "The absorption of a small sphere of it in water has no strong, clear peak between 0.5 and 5 eV, but rises to 64 μm² per μm³ by 5 eV. The sphere's plasmon needs ε₁ near −3.5 and a small ε₂.", "From 0.92 eV to 2.03 eV, ε₁ is negative for one polarisation and positive for another, and that is the widest of several such stretches. But to count as hyperbolic it has to be larger in size than ε₂ in both, and no such range is 0.05 eV wide. Within that stretch it comes nearest at 1.72 eV, where ε is −5.0 + 22i across c and 8.9 + 25i along c."]}, "run_times": {"this_property": ["r²SCAN single point with independent-particle optics (11 atoms, 360 k-points, 186 bands, k·p interpolation between the k-points): 2.7 min on 4 vCPUs (AMD EPYC)."]}}